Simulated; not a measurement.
{"formula": "TeSe2", "space_group": "C2", "property": "band gap under pressure", "method": {"name": "r²SCAN+rVV10, from cells of slightly less and more volume with the shape and atoms relaxed, at 0 K", "program": "dft", "known_error": "In our tests of r²SCAN on nine mostly stiff crystals without moments, the gap's dE/d ln V was on average 1.0 eV from the measured one and its dE/dP 7 meV per GPa, though a soft crystal's error per GPa can be many times that."}, "notes": ["Its molecules, chains or layers are only weakly bound to one another, so the modulus, and any slope per GPa, is rough.", "The slopes leave out spin–orbit coupling, which can change them.", "The remaining notes are on the crystal's structure and ground state.", "Without spin–orbit coupling, a narrow gap in r²SCAN+rVV10 of a compound of Sb, Te, Hg or Tl can be too wide as well as too narrow."], "values": {"gap_slope_with_pressure_meV_per_GPa": -202, "gap_slope_with_log_volume_eV": 3.47, "least_direct_gap_slope_with_log_volume_eV": 4.13, "hydrostatic_bulk_modulus_GPa": 17.2}, "structure": {"cell": {"a": 7.601, "b": 4.257, "c": 5.345, "beta": 91.11}, "sites": [["Te", "2a", 0, 0, 0], ["Se", "4c", 0.1157, 0.6172, 0.6599]], "relaxed_in": "r²SCAN+rVV10", "starting_structure": "a calculated one from the Alexandria database"}, "ground_state": {"method": "r²SCAN+rVV10", "program": "dft", "energy_above_hull_meV_per_atom": 0, "band_gap_eV": 0.76, "band_gap_with_spin_orbit_eV": 0.7, "magnetic_order": "none"}, "notes_on_the_results": {"notes": ["With 2% less and more volume (steps of 0.02 in ln V), and the shape and atoms relaxed, the pressure changes by +0.37 and −0.32 GPa, which is a bulk modulus of 17.2 GPa. Each 1% of volume changes a by 0.61%, b by 0.48% and c by −0.09%, and the angles too.", "The r²SCAN+rVV10 gap changes by −69 meV when squeezed and by +70 meV when stretched, so dE/d ln V is 3.47 eV and dE/dP is −201.9 meV per GPa.", "The least direct gap changes by −84 meV when squeezed and by +82 meV when stretched, so its dE/d ln V is 4.13 eV and its dE/dP is −240.8 meV per GPa.", "The remaining notes are on the crystal's structure and ground state.", "The crystal's relaxation began in space group P1 with 6 atoms in the primitive cell, and ended within 0.03 Å of the higher symmetry of space group C2."]}, "run_times": {"this_property": ["r²SCAN+rVV10 relaxation in a fixed cell, 9 runs (3 atoms, 480 k-points): from 6 s (1 step) to 15 s (4 steps) on 16 vCPUs (AMD EPYC), summing to 93 s.", "r²SCAN+rVV10 single point with band energies, 3 runs (3 atoms, 120 k-points, bands at 94 k-points): 9 to 11 s each on 4 vCPUs (AMD EPYC), summing to 30 s.", "Together these used 27 vCPU-minutes."]}}